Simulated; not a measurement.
{"formula": "Sr3Ir4In4", "space_group": "I-43m", "property": "Mössbauer parameters", "of": {"nucleus": "193Ir"}, "method": {"name": "r²SCAN", "program": "dft", "known_error": "These runs use's own PAW data, which differ from the ground state's."}, "notes": ["Spin–orbit coupling is left out, which can move the gradients at and beside Ir and In. In our tests it moved some heavy elements' by next to nothing, and Bi's in Bi₂Se₃ by over half."], "structure": {"cell": {"a": 8.155}, "sites": [["Sr", "6b", 0, 0.5, 0.5], ["Ir", "8c", 0.1173, 0.1173, 0.1173], ["In", "8c", 0.3003, 0.3003, 0.3003]], "relaxed_in": "r²SCAN", "starting_structure": "a calculated one from the Alexandria database"}, "values": {"sites": {"Ir": {"isomer_shift_mm_per_s": -0.21, "quadrupole_splitting_mm_per_s": -2.21, "Vzz_1e21_V_per_m2": -14.3, "asymmetry": 0, "Vzz_axis": "along ⟨111⟩ (towards a neighbouring In)"}}}, "ground_state": {"method": "r²SCAN", "program": "dft", "energy_above_hull_meV_per_atom": 38, "magnetic_order": "none"}, "notes_on_the_results": {"notes": ["The parameters are for atoms at rest. Velocities are for the γ ray of 73 keV. The splitting has the sign of eQVzz, for the ground level's tabulated quadrupole moment Q of +751 mb (Stone, IAEA, INDC(NDS)-0833, 2021).", "By Löwdin's projections in the DFT code, Ir's d orbitals hold 8.12 electrons, and dxy + dx²−y² − (dxz + dyz)/2 − dz² is +0.17, with z along the axis of Vzz. These counts move charge from anions to cations, so they compare only between sites with like neighbours, and to about 0.03 electron. A positive imbalance makes Vzz more positive, but uneven p orbitals, which aren't counted, often outweigh it.", "The isomer shift is against Ir metal, from the density at the nucleus by a straight line that is fitted to the measured shifts of 7 sites. So few sites make the known error itself unsure, and five of them are complex ions, which we calculated in salts of our own choice."]}, "run_times": {"this_property": ["r²SCAN single point with electric field gradients (11 atoms, 9×9×9 k-mesh): 23 s on 4 vCPUs (Intel Xeon).", "r²SCAN single point with electric field gradients on a coarser k-mesh as a check (11 atoms, 7×7×7 k-mesh): 14 s on 4 vCPUs (Intel Xeon).", "r²SCAN single point (11 atoms, 7×7×7 k-mesh): 24 s on 4 vCPUs (AMD EPYC).", "Together these used 4.1 vCPU-minutes."]}}